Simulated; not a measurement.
{"formula": "NH4LiPO3F", "space_group": "P2_1/c", "property": "electric field gradients and quadrupole couplings", "method": {"name": "r²SCAN+rVV10", "program": "dft", "known_error": "In our tests on 74 crystals, 83 quadrupole couplings of various elements lay typically 10% from the measured ones, and within 25% four times in five, though small ones can be far off."}, "notes": ["The gradients are for atoms at rest. Vzz is the tensor's principal value of largest size. A coupling is the size of eQVzz/h, for the isotope's tabulated quadrupole moment Q (Stone, IAEA, INDC(NDS)-0833, 2021). A site's number counts its element's sites in the structure's order.", "Our tests had no ²H, and no ¹⁴N in a molecule. Where water or a CH₃, NH₃ or NH₄ group turns, a measured coupling is an average, and can be far smaller.", "The remaining notes are on the crystal's structure and ground state.", "The gap in r²SCAN+rVV10 is typically 20 to 30% too narrow, by our tests."], "caution": "Some of these results are doubtful; see the notes after them.", "structure": {"cell": {"a": 5.47, "b": 4.935, "c": 14.084, "beta": 91.36}, "sites": [["Li", "4e", 0.1835, 0.0601, 0.2459], ["P", "4e", 0.297, 0.5653, 0.1429], ["O", "4e", 0.1269, 0.0714, 0.7106], ["O", "4e", 0.2409, 0.6365, 0.6257], ["O", "4e", 0.4335, 0.012, 0.3397], ["N", "4e", 0.24, 0.5439, 0.4225], ["H", "4e", 0.0602, -0.0053, 0.9029], ["H", "4e", 0.2548, -0.0601, 0.9955], ["H", "4e", 0.3025, 0.7209, 0.3912], ["H", "4e", 0.3407, 0.1172, 0.8991], ["F", "4e", 0.2396, 0.0733, 0.5424]], "relaxed_in": "r²SCAN+rVV10", "starting_structure": "a measured one from the Crystallography Open Database"}, "values": {"sites": {"Li": {"Vzz_1e21_V_per_m2": -0.044, "asymmetry": 0.9, "isotope": "7Li", "quadrupole_coupling_size_MHz": 0.043, "highest_NQR_line_MHz": 0.024}, "P": {"Vzz_1e21_V_per_m2": 8.16, "asymmetry": 0.13}, "O1": {"Vzz_1e21_V_per_m2": 8.21, "asymmetry": 0.11, "isotope": "17O", "quadrupole_coupling_size_MHz": 5.08, "highest_NQR_line_MHz": 1.52}, "O2": {"Vzz_1e21_V_per_m2": 8.11, "asymmetry": 0.26, "isotope": "17O", "quadrupole_coupling_size_MHz": 5.02, "highest_NQR_line_MHz": 1.49}, "O3": {"Vzz_1e21_V_per_m2": 8.2, "asymmetry": 0.15, "isotope": "17O", "quadrupole_coupling_size_MHz": 5.07, "highest_NQR_line_MHz": 1.52}, "N": {"Vzz_1e21_V_per_m2": -0.54, "asymmetry": 0.9, "Vzz_axis": "towards a neighbouring H", "isotope": "14N", "quadrupole_coupling_size_MHz": 0.266, "highest_NQR_line_MHz": 0.26}, "H1": {"Vzz_1e21_V_per_m2": 2.7, "asymmetry": 0.03, "isotope": "2H", "quadrupole_coupling_size_MHz": 0.186, "highest_NQR_line_MHz": 0.141}, "H2": {"Vzz_1e21_V_per_m2": 2.72, "asymmetry": 0.03, "isotope": "2H", "quadrupole_coupling_size_MHz": 0.188, "highest_NQR_line_MHz": 0.142}, "H3": {"Vzz_1e21_V_per_m2": 2.47, "asymmetry": 0.01, "isotope": "2H", "quadrupole_coupling_size_MHz": 0.171, "highest_NQR_line_MHz": 0.129}, "H4": {"Vzz_1e21_V_per_m2": 3.04, "asymmetry": 0.03, "isotope": "2H", "quadrupole_coupling_size_MHz": 0.21, "highest_NQR_line_MHz": 0.159}, "F": {"Vzz_1e21_V_per_m2": 16.3, "asymmetry": 0.02}}}, "ground_state": {"method": "r²SCAN+rVV10", "program": "dft", "energy_above_hull_meV_per_atom": 0, "magnetic_order": "none"}, "notes_on_the_results": {"notes": ["By Löwdin's projections, N's p orbital along the axis of Vzz holds 1.42 electrons, and the two across it 1.41 each on average. These counts move charge from anions to cations, so they compare only between sites with like neighbours, and to about 0.03 electron. In our tests an imbalance of under 0.2 electron followed the gradient poorly.", "Where the asymmetry is near 1, Vzz's sign and axis say little."]}, "run_times": {"this_property": ["r²SCAN+rVV10 single point with electric field gradients (44 atoms, 100 k-points): 15 s on 16 vCPUs (AMD EPYC).", "r²SCAN+rVV10 single point (44 atoms, 100 k-points): 17 s on 16 vCPUs (AMD EPYC).", "Together these used 8.5 vCPU-minutes."]}}